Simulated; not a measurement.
{"formula": "SrC2", "space_group": "C2/c", "property": "vacancy", "of": {"defect": "Sr vacancy", "charge": 0}, "method": {"name": "r²SCAN supercell, relaxed in a fixed cell", "program": "dft", "known_error": "In 25 pure metals the vacancy's energy was 0.3 eV from the measured one on average and up to 1.1 eV off, and five vacancies other than O's in compounds with a gap were 0.2 to 1.1 eV too low; no alloy or metallic compound was checked, and of magnetic compounds only two oxides, whose O vacancies were 0.3 and 0.9 eV too high."}, "notes": ["It is in a supercell of 72 atoms that repeats every 11.5 Å.", "In the compound the chemical potential of Sr is at most its element's, and wherever it is lower, the vacancy costs less by as much.", "Only the neutral defect was calculated, though in a crystal with a gap a charged one may cost less.", "The remaining notes are on the crystal's structure and ground state.", "The gap in r²SCAN is typically 20 to 30% too narrow, by our tests."], "caution": "Some of these results are doubtful; see the notes after them.", "structure": {"cell": {"a": 7.04, "b": 4.457, "c": 7.718, "beta": 107.35}, "sites": [["Sr", "4e", 0, 0.1796, 0.25], ["C", "8f", 0.2221, 0.3543, 0.9439]], "relaxed_in": "r²SCAN", "starting_structure": "a calculated one from the Materials Project"}, "values": {"formation_energy_with_its_atom_put_in_its_element_eV": 4.43, "element_as": "fcc Sr (space group Fm-3m, ferromagnetic in r²SCAN, unlike the real metal; the moments lower that metal by about 8 meV per Sr atom)", "change_of_net_moment_muB": 0.0}, "ground_state": {"method": "r²SCAN", "program": "dft", "energy_above_hull_meV_per_atom": 7, "magnetic_order": "none"}, "notes_on_the_results": {"notes": ["With no atom moved, it would take 9.74 eV in a run without spin, and perhaps far less with spin.", "Relaxing moves the nearest atoms: 10 C by between 0.93 Å inwards and 0.62 Å outwards. The distances that shorten by 0.4 Å or more, to under 3.6 Å, are 1 C–C from 3.72 to 1.37 Å, 1 C–Sr from 3.29 to 2.89 Å, 1 C–Sr from 3.96 to 3.18 Å, 1 C–Sr from 3.96 to 3.39 Å, 2 C–C from 4.17 to 2.61 Å and 2 C–C from 4.12 to 3.55 Å. One further C atom moves by 0.8 Å.", "The crystal's gap in r²SCAN is 2.53 eV, and the vacancy leaves no level deep in it, and no free electrons or holes. Its filled levels lie up to about 0.2 eV above the valence band.", "A learned potential (PET-OMat) gave DFT its first guess. It also pushed the atoms around this vacancy to look for other minima, and the lowest that it reached in that way led DFT to the form that counts. Such a search can miss a still lower one. Also relaxed: the same site from the undistorted crystal, 4.82 eV higher (its largest move is C's 0.78 Å and its shortest new contact is C–Sr at 3.30 Å)."]}, "run_times": {"this_property": ["The learned potential PET-OMat, relaxations of a supercell with a vacancy (71 atoms, 1 defect position): 4.9 min on 16 vCPUs (AMD EPYC).", "r²SCAN relaxation in a fixed cell, 4 runs (4 k-points): from 32 s (71 atoms, spin-polarised, 4 steps) to 34 s (72 atoms, 10 steps) on 16 vCPUs (AMD EPYC), summing to 2.2 min.", "r²SCAN single point, 7 runs (71 atoms): from 18 s to 49 s (both of those: 4 k-points, spin-polarised) on 16 vCPUs (AMD EPYC), summing to 3.6 min.", "r²SCAN single point, 3 runs: from 5 s (6 atoms, 48 k-points) to 36 s (71 atoms, 4 k-points) on 4 vCPUs (AMD EPYC), summing to 49 s.", "Together these used 2.9 vCPU-hours.", "Its runs, timed or not, include those on the perfect crystal, but not any shared ones behind its element's energy."]}}